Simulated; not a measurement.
{"formula": "RuP2", "space_group": "Pnnm", "property": "relaxed structure and ground state", "method": {"name": "revPBE+D3", "program": "dft", "in_general": "The crystal is relaxed with density functional theory in a plane-wave PAW code, using revPBE+D3, with spin. That is revPBE, a GGA functional, with the D3(BJ) correction for dispersion forces. DFT starts from a learned potential's guess (PET-MAD or PET-OMat) where that lies near the starting structure, and from the starting structure too where the guess goes far. A few collinear magnetic orders are tried wherever a moment survives, and the relaxation keeps the starting symmetry unless such an order lowers it. All this is at 0 K, for perfectly ordered crystals, without zero-point energy, spin–orbit coupling or a Hubbard U."}, "values": {"volume_Å3_per_atom": 14.01, "density_g_per_cm3": 6.44, "formation_energy_eV_per_atom": -0.741, "band_gap_eV": 0.42, "least_direct_gap_eV": 1.02, "magnetic_order": "none"}, "structure": {"cell": {"a": 5.08, "b": 5.84, "c": 2.834}, "sites": [["Ru", "2a", 0, 0, 0], ["P", "4g", 0.1607, 0.3723, 0]], "relaxed_in": "revPBE+D3", "starting_structure": "a measured one from the Crystallography Open Database", "before_relaxation": {"space_group": "Pnnm", "cell": {"a": 5.117, "b": 5.892, "c": 2.871}, "sites": [["Ru", "2a", 0, 0, 0], ["P", "4g", 0.1617, 0.3727, 0]]}}, "measured": ["Measured at an unlisted temperature: a = 5.117 Å, b = 5.892 Å and c = 2.871 Å (Acta Chemica Scandinavica A 31, 253, 1977; COD 9009913). The relaxed volume is 2.9% smaller. In the measured cell, the relaxed fractional coordinates put every atom within 0.01 Å of its measured place."], "notes_on_the_results": {"notes": ["Relaxed RuP₂: space group Pnnm, 6 atoms in the primitive cell, 14.01 Å³ per atom, 6.44 g/cm³", "Neighbours: Ru has 6 P (2 at 2.32 and 4 at 2.35 Å) and 2 Ru at 2.83 Å [RuP₆ octahedron, angles 74 to 106°]. P has 1 P at 2.21 Å and 3 Ru (1 at 2.32 and 2 at 2.35 Å).", "Formation energy: −0.741 eV per atom, from hcp Ru (space group P6_3/mmc) and black P (space group Cmce; measured enthalpies start from red P or else from white P, which lies higher).", "Magnetism: no moments survive from a start with parallel spins.", "Band gap (revPBE+D3): 0.42 eV, indirect, from the zone-boundary point k = (0, 0.5, 0.5) to a point near k = (0, 0, 0.22). The least direct gap is 1.02 eV, at a point near k = (0, 0.25, 0.24). Here k is in the reciprocal axes of the conventional cell."]}, "run_times": {"this_calculation": ["revPBE+D3 single point, 3 runs (6 atoms): from 5 s (108 k-points, spin-polarised) to 7 s (480 k-points) on 4 vCPUs (Intel Xeon), summing to 18 s.", "revPBE+D3 relaxation (6 atoms, 216 k-points, 6 steps): 9 s on 4 vCPUs (Intel Xeon).", "revPBE+D3 single point with band energies, 2 runs (6 atoms, 270 k-points): 6 s (bands at 31 k-points) and 8 s (bands at 257 k-points) on 4 vCPUs (Intel Xeon).", "s-dftd3, D3 dispersion energies at several volumes (6 atoms): 1 s on 4 vCPUs (AMD EPYC).", "Together these used 2.8 vCPU-minutes."]}}